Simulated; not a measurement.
{"formula": "ScHf2Ru3", "space_group": "P4/mmm", "property": "orbital make-up of the electronic states", "method": {"name": "r²SCAN, with Löwdin's projections of the states", "program": "our DFT code", "known_error": "In our tests on 61 crystals, our DFT code and VASP agreed within 0.05 eV on a centre and 1 point on a share nine times in ten, but another choice of orbitals often changes a share by 10 to 60% of itself, and typically moves a centre by 0.1 eV, or by 0.3 for an early metal's d and 0.7 for a metal's p."}, "notes": ["Our DFT code projects the states on free atoms' orbitals, made orthogonal by Löwdin's method, and our own script averages over energy, so counts and shares are approximate.", "A shell's centre is the mean energy of the middle 80% of its filled states, over all its element's atoms, and its marks are the means around their 10% and 90% points. Its count includes its share of the bonds, so a formally empty shell has one too.", "Energies are from the Fermi level, and states are counted down to −12 eV, or −17 for Sc 3d and Hf 5d. A shell may have gaps between its marks, so its centre is a mean and needn't be a level. Weight in a distant band can pull a mark far out, and the centre too.", "Densities of states are of both spins, and are converged to about 5%, except beside narrow peaks and in dips. Those at the Fermi level are averaged over about 0.1 eV, so beside a steep edge they take in its tail.", "The rest of the states lies in shells that aren't named, such as most elements' outer s, or in no orbital, as between the atoms. Most metals' empty p shells aren't projected on, so their neighbours' counts and shares take in part of that weight.", "The d shell of Sc is wide enough to take in part of the neighbours' states, so its weight in the filled states and at the Fermi level can be too high.", "These states are calculated without spin–orbit coupling, which would split Hf 5d."], "structure": {"cell": {"a": 3.219, "c": 9.657}, "sites": [["Sc", "1a", 0, 0, 0], ["Hf", "2g", 0, 0, 0.3304], ["Ru", "1d", 0.5, 0.5, 0.5], ["Ru", "2h", 0.5, 0.5, 0.1703]], "relaxed_in": "r²SCAN", "starting_structure": "a calculated one from the Alexandria database"}, "values": {"filled_shells": {"Sc 3d": {"electrons_per_atom": 1.8, "centre_eV": -1.88, "lower_mark_eV": -3.5, "upper_mark_eV": -0.5}, "Hf 5d": {"electrons_per_atom": 2.9, "centre_eV": -2.59, "lower_mark_eV": -4.2, "upper_mark_eV": -0.8}, "Ru 4d": {"electrons_per_atom": 7.4, "centre_eV": -2.18, "lower_mark_eV": -3.8, "upper_mark_eV": -0.9}}, "states_at_the_fermi_level_per_eV_per_atom": 0.3, "mean_states_per_eV_per_atom_in_ranges_from_the_fermi_level": {"−1.5 to 0 eV": 1.1, "−0.3 to 0 eV": 0.37, "0 to 0.3 eV": 0.25, "0 to 1.5 eV": 0.29}, "shares_at_the_fermi_level_percent": {"Ru 4d": 31, "Hf 5d": 23, "Sc 3d": 15, "the rest": 31}, "states_at_the_fermi_level_per_eV_per_atom_of_its_element": {"Sc 3d": 0.27, "Hf 5d": 0.21, "Ru 4d": 0.19}}, "ground_state": {"method": "r²SCAN", "program": "our DFT code", "energy_above_hull_meV_per_atom": 0, "magnetic_order": "none"}, "notes_on_the_results": {"notes": ["Within 1.5 eV of the Fermi level the density of states, per eV and atom and averaged over about 0.1 eV, is highest (1.99) at −1.45 eV. Within 1.5 eV of the Fermi level it is lowest (0.15) at +0.75 eV."]}, "run_times": {"this_property": ["Our DFT code, r²SCAN single point with density of states (6 atoms, 484 k-points, 2,800-point k-mesh for the density of states): 34 s on 4 vCPUs (AMD EPYC)."]}}